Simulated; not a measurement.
{"formula": "YBi2MnO6", "space_group": "P1", "property": "magnetic ground state among collinear orders", "method": {"name": "r²SCAN+U (U = 1.7 eV on Mn)", "program": "dft", "known_error": "On oxides and halides with a U in our tests, it told rightly whether a magnet has a net moment or is an antiferromagnet in 158 of 184, missed measured ordered moments by 0.3 μB on average, and gave an order to 10 of 11 that really have none. Its competing phases and elements may have used any of our builds. Put on one zero, their energies agreed within 0.13 meV per atom in nine of ten, but about one magnetic run in fifty ended in another state."}, "notes": ["The moments are spins alone, and a site's is that within a sphere whose radius is about 0.4 of its atom's shortest bond.", "A label such as O1 counts that element's sites, in the structure's order.", "The values with spin–orbit coupling rest on a further run, with no atom moved and the spins started along c. All the others leave it out.", "In our tests on oxides, the gap in r²SCAN with a U missed measured ones by 0.5 eV on average, and was about as often too wide as too narrow."], "caution": "Some of these results are doubtful; see the notes after them.", "values": {"magnetic_order": "ferromagnetic", "kind_of_order_is_decided_in_this_method": false, "net_moment_μB_per_formula_unit": 4.0, "magnetisation_T": 0.32, "site_moments_μB": {"Mn": 3.34, "O1": 0.04, "O6": 0.04}, "with_spin_orbit": {"sizes_of_spin_moments_μB": {"Mn": 3.34}, "net_spin_moment_μB_per_formula_unit": 4.0}, "without_it_on_the_same_k_points": {"sizes_of_spin_moments_μB": {"Mn": 3.34}, "net_spin_moment_μB_per_formula_unit": 4.0}, "list_of_orders": [{"order": "spins opposed in all of the Mn–Mn pairs at 5.54 Å, all at 5.79 Å and 1/3 at 6.04 Å", "energy_meV_per_magnetic_atom": -0.2}, {"order": "parallel spins", "energy_meV_per_magnetic_atom": 0}, {"order": "spins opposed in none of the Mn–Mn pairs at 5.54 Å, all at 5.79 Å and 2/3 at 6.04 Å", "energy_meV_per_magnetic_atom": 0.1}, {"order": "spins opposed in none of the Mn–Mn pairs at 5.54 Å, none at 5.79 Å and all at 6.04 Å", "energy_meV_per_magnetic_atom": 0.2}]}, "structure": {"cell": {"a": 5.543, "b": 5.789, "c": 6.037, "alpha": 118.32, "beta": 117.33, "gamma": 90.26}, "sites": [["Y", "1a", 0, 0, 0], ["Bi", "1a", 0.2503, 0.829, 0.549], ["Bi", "1a", 0.7973, 0.3465, 0.5756], ["Mn", "1a", 0.4947, 0.465, 0.9579], ["O", "1a", 0.1418, 0.157, 0.46], ["O", "1a", 0.1974, 0.6372, 0.9675], ["O", "1a", 0.3363, 0.1717, 0.9736], ["O", "1a", 0.6321, 0.6754, 0.8476], ["O", "1a", 0.7343, 0.2431, 0.8763], ["O", "1a", 0.8411, 0.6943, 0.4867]], "relaxed_in": "r²SCAN+U (U = 1.7 eV on Mn)", "starting_structure": "a calculated one from the Alexandria database"}, "ground_state": {"method": "r²SCAN+U", "program": "dft", "energy_above_hull_meV_per_atom": 90}, "notes_on_the_results": {"notes": ["By their coarse meshes of k-points, the list's energies can be several meV off.", "The lowest orders that were compared lie within 1 meV per magnetic atom of each other, so in this method the crystal would order only below about 10 K, if at all, unless other pairs of spins couple more strongly.", "The magnetic order is undecided, since the lowest states are too close to rank with confidence. One of them has opposed spins and no net moment, and the values are for another.", "No state is clearly lower than this one, of those found from eight collinear starts. The list's distances and energies, per Mn, are from rougher runs with fewer k-points, on the structure relaxed from parallel spins. With the full k-points, and relaxed only where that promised a gain, the best other state lies 0.2 meV per Mn lower. That is so slight that parallel spins are shown by convention. The gap depends on the order: in r²SCAN+U and on the same k-points, another state, with opposed spins and no net moment, has a gap that is 0.08 eV wider. In the rougher runs, an opposed order at +0.7 meV per Mn has a gap in r²SCAN+U that is 0.35 eV wider than parallel spins'. The list leaves out further states, from +0.4 up.", "The electrons with a U may settle in several states, and this is the lowest that a search found in this cell."]}}